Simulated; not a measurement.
{"step": "AlI3* + NiCl2* → AlClI3* + NiCl*", "face": "Ni₂Al₃(10-11)", "about": "Part of a network of reactions for the thermal atomic layer deposition of Ni2Al3 on itself. The slab was cut from the crystal at rev-vdW-DF2's lattice (a = 4.023, c = 4.895 Å), and is 8.5 Å thick, with its lowest 56% of atoms held and Al outermost. In rev-vdW-DF2 it had the lowest surface energy of 27 endings of 9 low-index faces that aren't polar, each in its smallest cell, at chemical potentials midway between those of the film's equilibria with its two neighbouring solids. In rev-vdW-DF2's tests of this slab with Cl, CO and an adatom, a finer k-mesh than the energies' moved an energy of adsorption by up to 0.01 eV (0.9%), a wider cell (where the site was the same) by 0.01 eV (0.9%), and more held layers by 0.04 eV (2.9%), where the percentages are of those energies' mean size.", "method": "Plane-wave PAW DFT in our DFT code. rev-vdW-DF2 made the structures and vibrations, from starts that learned potentials proposed, and r²SCAN+rVV10, optB88-vdW and RPBE are single points on those structures. optB88-vdW is close kin to rev-vdW-DF2, so their agreement shows little, and RPBE has no dispersion, so it binds large fragments too weakly. A star marks what is adsorbed. Each fragment is alone in its cell on a clean face, where a film that grows is crowded and rough. Energies are electronic, with no zero-point energy unless they say so. The slab is Al60Ni30, with its lowest 50 atoms held, in a cell of 1.21 nm² by 25 Å, with a dipole correction. Its k-mesh is 2×2 shifted for structures and 3×3 for energies, which are extrapolated from a Gaussian smearing of 0.2 eV. Each energy had a search for lower electronic states. rev-vdW-DF2's also tested for a magnet, and the other methods have spin only where it found one. Wavenumbers are with the slab held still, so by the reduced mass the stretch of a bond to one of its atoms is too low, by up to about half where that atom is much the lighter. Reactants and products are each at their lowest found, and apart, from runs that aren't among those timed here. For a metal complex that any cycle doses, a whole silane, H2, O2, O3 and N2O, that is only among the forms in which it lands from the gas. Atoms count as bonded within 1.22 times the sum of their covalent radii plus 0.1 Å, and hollows of different stacking aren't told apart.", "search": "The learned potential PET-MAD began 36 scans and 80 guesses with the bonds half made, and refined the lowest, which it also tried at 24 other places. Another learned potential climbed from 32 copies of the lowest tops. DFT tried 5 of the lowest paths, and a lower one may exist. Moves between sites and conformers are taken to be faster than the step. One calculator jumped between all these structures, which is the likely cause of any warning on its trajectory's energy.", "known_errors": ["Against 15 barriers of small molecules on Ru, Rh, Ir and NiAl, derived from measurements (three are those of functionals that match molecular beams, one of them RPBE), the mean absolute error was 0.41 eV (46% of the mean size) in rev-vdW-DF2, 0.50 (55%) in r²SCAN+rVV10, 0.35 (39%) in optB88-vdW and 0.16 (18%) in RPBE. On average rev-vdW-DF2 put the 7 from the gas 0.56 eV (77%) too low, the 5 splittings on the surface 0.29 eV (31%) too low and the 3 recombinations 0.28 eV (22%) too high. In rev-vdW-DF2, 29 differences between them of over 0.2 eV (0.87 on average) were 58% off, and 86% had the right sign. So rev-vdW-DF2 missed our pass mark (0.2 eV and 25%, with differences under 50% off and 85% right in sign). RPBE met it. Trends between faces are barely tested. No measured case had a halogen, a precursor or a large ligand, or was on Mo or a silicide.", "In all 26 whole reactions that were checked against tabulated enthalpies (of metal halides, carbonyls and RuO₄), all four methods put the way from the gaseous precursor to the film too far uphill, by a mean 1.6 to 1.9 eV a molecule (47% to 57% of the mean size). Their spread doesn't show this error, and how it's shared among the steps is unknown.", "A random 162 steps were searched again on PET-MAD alone, about three times as hard and from another seed. In rev-vdW-DF2 its top was over 0.1 eV lower (about 14% of a typical barrier) in 24, and that much higher in 11. Only 10 of the lower ones were converged saddles that lead to the products, and those were at most 0.5 eV lower.", "As a test of the program alone, VASP made r²SCAN+rVV10 single points on the same structures for 1099 steps of smaller fragments without spin. Its barriers differed from our DFT code's by a mean 0.004 eV (0.6% of their mean size), and by at most 0.03."], "outcome": "The top is a saddle that was converged on DFT's forces, with a negative curvature along its mode. DFT relaxations from its two sides gave the structures before and after it. Those could stop at 0.05 eV/Å, so either may be a shelf and no true minimum.", "top_above_the_reactants_eV": {"rev-vdW-DF2": 1.08, "r²SCAN+rVV10": 1.3, "optB88-vdW": 1.08, "RPBE": 1.47, "range": "0.39 eV, 32% of their mean size (0.22 eV without RPBE)"}, "reaction_energy_eV": {"rev-vdW-DF2": 0.28, "r²SCAN+rVV10": 0.47, "optB88-vdW": 0.28, "RPBE": 0.55, "range": "0.27 eV, 68% of their mean size (0.19 eV without RPBE)", "signs": "agree"}, "rates": {"about": "By transition-state theory, at kT/h over the highest in free energy of the top and the two sides, with no tunnelling, diffusion or count of equivalent paths. Where two fragments meet, a constant is per site, and is to be multiplied by both coverages. The adsorbate's atoms vibrate harmonically on a rigid slab, with imaginary modes and those under 50 cm⁻¹ raised to that, which understates the entropy of what is loosely bound.", "°C": [200, 300, 400], "forward": {"rev-vdW-DF2_zero_point_change_to_the_top_eV": -0.01, "rev-vdW-DF2_prefactor_over_the_top_at_300_°C_per_s": "3.6e+12", "log10_rate_constant_per_s": {"rev-vdW-DF2": [1.2, 3.2, 4.6], "r²SCAN+rVV10": [-1.2, 1.2, 2.9], "optB88-vdW": [1.2, 3.2, 4.6], "RPBE": [-3.0, -0.2, 1.7], "range": [4.2, 3.4, 2.9], "range_without_RPBE": [2.4, 2.0, 1.7]}}, "backward": {"rev-vdW-DF2_zero_point_change_to_the_top_eV": 0.0, "rev-vdW-DF2_prefactor_over_the_top_at_300_°C_per_s": "2.9e+12", "log10_rate_constant_per_s": {"rev-vdW-DF2": [3.9, 5.4, 6.5], "r²SCAN+rVV10": [3.7, 5.2, 6.3], "optB88-vdW": [4.0, 5.5, 6.6], "RPBE": [2.7, 4.4, 5.6], "range": [1.3, 1.1, 1.0], "range_without_RPBE": [0.3, 0.3, 0.3]}}}, "in_rev-vdW-DF2": {"apart": {"AlI3*": "Al to 1 Al; I to 1 Al (×2)", "NiCl2*": "Ni to 4 Al; Cl to 1 Al (×2)", "AlClI3*": "Al to 1 Al; Cl to 1 Al; I to 1 Al (×3)", "NiCl*": "Ni to 4 Al; Cl to 1 Al"}, "along_the_path": {"before": {"eV_against_the_top_on_the_structures_mesh": -0.32, "parting_Ni5–Cl7_Å": 2.37, "forming_Al1–Cl7_Å": 3.69, "bonded": "Al to 2 Al; I to 1 Al (×3); Ni to 4 Al; Cl to 1 Al (×2)"}, "top": {"eV_against_the_top_on_the_structures_mesh": 0.0, "parting_Ni5–Cl7_Å": 3.24, "forming_Al1–Cl7_Å": 2.21, "bonded": "Al to 1 Al; I to 1 Al (×3); Ni to 4 Al; Cl to 1 Al"}, "after": {"eV_against_the_top_on_the_structures_mesh": -0.36, "parting_Ni5–Cl7_Å": 5.02, "forming_Al1–Cl7_Å": 2.13, "bonded": "Al to 1 Al; I to 1 Al (×2); I to 2 Al; Ni to 4 Al; Cl to 1 Al"}}, "at_the_top": {"bonds_to_the_slab_Å": {"Al1–Al(s)": [2.51], "I2–Al(s)": [2.82], "I3–Al(s)": [2.77], "I4–Al(s)": [2.67], "Ni5–Al(s)": [2.34, 2.38, 2.42, 2.43], "Cl6–Al(s)": [2.55]}, "own_bonds_Å": {"Al1–I2": 2.88, "Al1–I3": 2.87, "Al1–I4": 3.05, "Ni5–Cl6": 2.2, "Al1–Cl7": 2.21}, "bader_charge_e": -3.85, "bader_charges_e": {"Al1": 1.04, "I2": -0.67, "I3": -0.69, "I4": -0.67, "Ni5": -1.41, "Cl6": -0.65, "Cl7": -0.8}, "work_function_eV": {"clean": 3.87, "with_it": 4.83}, "largest_move_of_a_slab_atom_Å": 0.3, "wavenumbers_cm-1": "40i 22 29 36 48 58 63 69 72 77 100 106 116 124 130 147 159 192 273 311 403", "structure_Å": "Al1 0.00 0.00 2.51; I2 2.73 0.79 2.94; I3 -0.76 2.74 2.85; I4 1.17 -2.80 2.78; Ni5 -3.66 -2.66 1.44; Cl6 -2.52 -4.22 2.50; Cl7 -1.91 -0.71 3.35; Al(s) 0.11 -0.06 0.00; Al(s) 2.77 0.53 0.13; Al(s) -0.60 2.55 0.10; Al(s) 0.73 -2.97 0.15; Al(s) -5.39 -1.59 0.11; Al(s) -1.95 -3.68 0.08; Al(s) -2.76 -0.99 0.02; Al(s) -4.67 -4.17 -0.03"}}, "notes": ["Past the top further bonds part, to give AlClI2* + NiCl* + I*, so the path doesn't end at the equation's products, and any backward rate follows only from detailed balance."], "run_times": ["a search for a fragment's poses with the learned potential PET-MAD (94 atoms): 853 s on 16 vCPUs (AMD EPYC).", "a search for a step's saddles with the learned potential PET-MAD (97 atoms): 4,160 s on 16 vCPUs (AMD EPYC).", "rev-vdW-DF2 search for a saddle and its ends in our DFT code, with the learned potential PET-MAD choosing the steps, 2 runs (97 atoms): 789 to 1,346 s each on 16 vCPUs (AMD EPYC, Intel Xeon).", "rev-vdW-DF2 relaxation of a slab in our DFT code (90 atoms): 31 s on 16 vCPUs (AMD EPYC).", "rev-vdW-DF2 single point on a slab in our DFT code, with a search for lower electronic states, 3 runs (90 to 97 atoms): 43 to 699 s each on 16 vCPUs (Intel Xeon).", "r²SCAN+rVV10 single point on a slab in our DFT code, with a search for lower electronic states, 2 runs (90 to 97 atoms): 135 to 339 s each on 16 vCPUs (AMD EPYC, Intel Xeon).", "optB88-vdW single point on a slab in our DFT code, with a search for lower electronic states, 2 runs (90 to 97 atoms): 32 to 63 s each on 16 vCPUs (AMD EPYC).", "RPBE single point on a slab in our DFT code, with a search for lower electronic states, 2 runs (90 to 97 atoms): 42 to 44 s each on 16 vCPUs (AMD EPYC, Intel Xeon).", "searches for saddles and their ends with a learned potential, and not DFT (97 atoms): 27 s on one shared H100.", "rev-vdW-DF2 force constants of an adsorbate by finite differences in our DFT code, 2 runs (97 atoms): 679 to 681 s each on 16 vCPUs (Intel Xeon)."]}